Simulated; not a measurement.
{"formula": "KAs4O6Cl", "space_group": "P6/mmm", "property": "relaxed structure and formation energy", "method": {"name": "r²SCAN+rVV10", "program": "dft", "known_error": "On layered crystals in our tests, it missed measured formation enthalpies by 0.08 eV per atom and volumes by 1.9% on average. Its competing phases and elements may have used any of our builds. Put on one zero, their energies agreed within 0.13 meV per atom in nine of ten, but about one magnetic run in fifty ended in another state."}, "notes": ["A learned potential took the relaxation's first steps, and DFT finished it. No distortion of lower symmetry was looked for, except any that an order of spins or orbitals brings, so the crystal may be unstable against one.", "The hull is built from a list of measured and predicted phases of these elements, in the same method. Most of those were relaxed by a learned potential and then loosely by DFT, which in a few left the potential's cell as it was.", "The formation energy is relative to bcc K, grey As, O₂ molecules and Cl₂ molecules.", "Our list of phases has no other structure of this formula, so none was compared.", "The gap in r²SCAN+rVV10 is typically 20 to 30% too narrow, by our tests."], "values": {"formation_energy_eV_per_atom": -1.476, "energy_above_hull_meV_per_atom": 0, "cohesive_energy_eV_per_atom": 4.11, "band_gap_eV": 3.92, "gap_is_direct": false, "least_direct_gap_eV": 4.05, "density_g_per_cm3": 3.76, "volume_Å3_per_atom": 17.3, "magnetic_order": "none", "dimensions_of_bonding": 2, "is_polar": false, "nearest_neighbours_Å": {"As–O": 1.8, "K–O": 3.06, "As–Cl": 3.52}, "neighbours": {"K": "12 O at 3.06 Å", "As": "3 O at 1.80 Å [AsO₃ trigonal pyramid]", "O": "2 As at 1.80 Å (114° apart) and 2 K at 3.06 Å", "Cl": "12 As at 3.52 Å"}, "lowest_mixture_of_other_formulas": [{"formula": "As2O3", "space_group": "P2_1/c", "share_of_atoms": 0.833, "formation_energy_eV_per_atom": -1.299, "structure_is_from": "the Materials Project"}, {"formula": "KCl", "space_group": "Fm-3m", "share_of_atoms": 0.167, "formation_energy_eV_per_atom": -2.288, "structure_is_from": "the Materials Project"}], "energy_above_that_mixture_meV_per_atom": -12}, "measured": ["Measured at an unlisted temperature: a = 5.252 Å and c = 8.880 Å (Monatshefte für Chemie 119, 451, 1988; COD 1538999). The relaxed volume is 2.2% smaller. In the measured cell, the relaxed fractional coordinates put every atom within 0.05 Å of its measured place.", "Measured: volume 17.68 Å³/atom (diffraction)."], "structure": {"cell": {"a": 5.237, "c": 8.738}, "sites": [["K", "1a", 0, 0, 0], ["As", "4h", "1/3", "2/3", 0.2933], ["O", "6i", 0.5, 0, 0.1814], ["Cl", "1b", 0, 0, 0.5]], "relaxed_in": "r²SCAN+rVV10", "before_relaxation": {"source": "a measured one from the Crystallography Open Database", "space_group": "P6/mmm", "cell": {"a": 5.252, "c": 8.88}, "sites": [["K", "1a", 0, 0, 0], ["As", "4h", "1/3", "2/3", 0.2947], ["O", "6i", 0.5, 0, 0.1864], ["Cl", "1b", 0, 0, 0.5]]}}, "notes_on_the_results": {"notes": ["Through its 3 O, As shares corners with 3 As (As–O–As 114°). That count leaves out K and Cl.", "The strongest bonds, judged by their lengths, form layers and single Cl atoms, and the shortest contact between those is As–Cl at 3.52 Å.", "The relaxed crystal is itself among the listed phases, one from the Materials Project, and the Materials Project or the COD lists a sample in its space group.", "No moments survive from a start with parallel spins.", "The band gap is indirect, from Γ to K. The least direct gap lies at Γ."]}, "run_times": {"relaxation_and_ground_state": ["r²SCAN+rVV10 single point (12 atoms, 75 k-points, spin-polarised): 9 s on 4 vCPUs (AMD EPYC).", "r²SCAN+rVV10 relaxation (12 atoms, 75 k-points, 8 steps): 15 s on 4 vCPUs (AMD EPYC).", "r²SCAN+rVV10 relaxation (12 atoms, 245 k-points, 2 steps): 6 s on 16 vCPUs (AMD EPYC).", "r²SCAN+rVV10 single point with band energies, 2 runs (12 atoms, 75 k-points): 8 s (bands at 27 k-points) and 12 s (bands at 49 k-points) on 4 vCPUs (AMD EPYC).", "Together these used 4.5 vCPU-minutes."]}}